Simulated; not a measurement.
{"property": "binding of a point defect to a dislocation", "host": "AlP", "host_structure": "zinc-blende", "dislocation": "30° Shockley partial", "burgers_vector": "1/6⟨112⟩, 2.24 Å long", "line": "⟨110⟩", "glide_plane": "{111}", "core": "P core", "form": "glide set, with its core atoms paired along the line", "defect": "Be in place of Al", "series": ["Substitutes for Al, and its vacancy, at the 30° Shockley partial (P core) in AlP, by defect", "Be in place of Al at the dislocations of AlP, by dislocation"], "definition": "The defect's energy in the perfect crystal less that at its best place found at the core, each over the same cell without it, so that a positive value means attraction. The defect is defined by the atoms added and removed, and may take any shape. The main value has the Fermi level at the middle of each method's own gap, and on each side the charge that HSE06 makes stable there, among those found. The cores' own bands keep their filling.", "cell": "A periodic cell of 576 atoms, 15.5 Å long along the line, has two straight dislocations of opposite sign, joined by a ribbon of intrinsic stacking fault. Each lies 19 Å from the nearest other, and the cell was strained to cancel its mean stress, except along the line. The two cores are chemically unlike, and can carry opposite charges, which shifts each one's electrostatic potential. One dislocation takes the defect.", "method": "Plane-wave PAW DFT in our DFT code, at 0 K, with no vibrations or spin–orbit coupling. Every run has a cutoff of 330 eV (the middle of its fade, and below the program's default for many elements) and Gaussian smearing of 0.01 eV. r²SCAN relaxed the structures, at its own lattice. The values in HSE06 and a dielectric-dependent r²SCAN hybrid (13.6% exact exchange, which is 1/ε∞ in r²SCAN) are single points on those. Each supercell's energy follows our DFT code's search for lower electronic states, magnetic ones included. The reference is a perfect supercell of 576 atoms with the same length along the line. Forces are under 0.02 eV/Å, at the k-point (¼, ¼, ¼). Charged cells have Kumagai and Oba's correction, with r²SCAN's static permittivity (a mean of 9.5), and the two cells are aligned by the potential at the atoms farthest from the cores. A charge counts only where our own test finds its carriers bound to the defect, and not spread through the cell or along a core. A carrier that only a hybrid's own relaxation would trap is missed.", "search": "At the core the learned potential PET-MAD made 67 relaxations, from unlike sites and from random leaps. At each charge of the main search another learned potential relaxed 47 starts. DFT relaxed 22 structures: the lowest of those and some sites picked for their strain or bonding, and at other charges its own lowest and some with a bond opened. The perfect crystal was searched likewise, with 5 in DFT.", "known_errors": "This kind of calculation missed its small check against measurements. In Si, r²SCAN binds neutral O 44% and neutral B 90% more strongly than measured, and neutral Au 53% more weakly, though measurements average over sites. A weaker check of sites, mostly against images of nitride alloys, passed with 9 of 10: in eight cases in GaN, AlN and diamond (four from one experiment) r²SCAN puts the solute on the observed side of the core, as its size alone would, and in GaN it picks the dislocation that gathers more Al, but not the one that gathers more Mg. Binding energies in other hosts, and the charge levels, are unchecked. In 15 repeats, a cell with 1.8 times the atoms changed r²SCAN's binding by 0.025 eV (3%) on average, and by up to 0.08 eV (20%) for a charged dopant in GaAs. In 5, a longer line changed it by 0.016 eV (1%) on average. In 29 random cases, two searches from different seeds, one twice as wide and neither with exchanges of atoms, gave main values within 0.05 eV in 25. For a vacancy and an interstitial in SiC they differed by 0.6 and 0.7 eV (19 and 66%). In 6 cases the energy at some charge differed by over 0.1 eV, so the other charges and the levels are less sure. On 67 bindings in 14 semiconductors, r²SCAN in VASP differed by 0.024 eV (2%) on average, and at most by 0.18 eV (43%), for Cu in InP. That leaves out five in which VASP ended in another spin state, and those in which it gave no value. In 58 tests of r²SCAN, PBEsol and RPBE on small cells, these settings gave forces within 0.5% of those at 600 eV with the default cores.", "doubts": ["A charged defect's binding here includes the electrostatic potential of a charged line, which depends on the distance to the other core, and in a real crystal on its screening.", "Some of these results are doubtful; see the notes after them."], "charge": {"at_the_core": -1, "in_the_perfect_crystal": -1}, "binding_energy_eV": {"r²SCAN": 0.34, "HSE06": 0.34, "dielectric-dependent r²SCAN hybrid": 0.35}, "agreement": "All find attraction. They span 0.01 eV, or 3% of their mean size.", "by_charge": {"+1": {"r²SCAN at the core": "changes the other dislocation's bonds, probably by passing carriers to it", "r²SCAN in the perfect crystal": "leaves holes in a band"}, "0": {"r²SCAN at the core": "changes the other dislocation's bonds, probably by passing carriers to it", "r²SCAN in the perfect crystal": "leaves holes in a band"}, "−1": {"r²SCAN at the core": "4 P at 2.18–2.28 Å, 0.0 μB", "r²SCAN in the perfect crystal": "4 P at 2.23 Å, 0.0 μB", "binding_eV": {"r²SCAN": 0.34, "HSE06": 0.34}}, "−2": {"r²SCAN at the core": "4 P at 2.18–2.26 Å, 1.0 μB, but not stable while the clean core is neutral, so the core itself may hold these carriers", "r²SCAN in the perfect crystal": "not calculated"}, "−3": {"r²SCAN at the core": "4 P at 2.18–2.27 Å, 0.0 μB, but not stable while the clean core is neutral, so the core itself may hold these carriers", "r²SCAN in the perfect crystal": "not calculated"}}, "charge_levels": {"about": "Transitions between the charges that count, in eV above the perfect crystal's valence edge, so with no shallow, hydrogen-like ones. HSE06 has only the charges that r²SCAN makes stable, or nearly so, in or near its gap, at the core or in the crystal. The core's are given only within the window in which the clean core stays neutral, as judged by the clean array's bands and by opening a bond to trap two carriers.", "r²SCAN": {"crystal's_gap": 1.92, "in_the_perfect_crystal": "none found", "window": [1.04, 1.38], "at_the_core": "none found", "binding_eV_with_the_Fermi_level_at_the_window's_ends": [0.34, 0.34]}, "HSE06": {"crystal's_gap": 2.28, "in_the_perfect_crystal": "none found", "window": [1.08, 1.72], "at_the_core": "none found", "binding_eV_with_the_Fermi_level_at_the_window's_ends": [0.34, 0.34]}}, "by_place": {"about": "r²SCAN's binding at each unlike place that it relaxed, with the charge −1 there and in the perfect crystal. It leaves out 1 where the defect didn't hold that charge or the other dislocation changed, which may be lower.", "columns": ["x from the core's middle (Å)", "y", "the clean site's volume (% over the crystal's)", "nearest atoms", "binding (eV)"], "rows": [[1.9, 0.2, -0.5, "4 P at 2.18–2.28 Å", 0.34], [-0.3, -3.0, 0.4, "4 P at 2.15–2.30 Å", 0.34], [-0.2, -3.0, 1.0, "4 P at 2.20–2.25 Å", 0.31], [1.8, 0.2, 8.7, "4 P at 2.22–2.35 Å", 0.23], [1.8, 0.2, -0.5, "4 P at 2.22–2.35 Å", 0.22], [0.9, -6.2, -2.7, "4 P at 2.17–2.22 Å", 0.2], [-8.6, 9.8, 0.1, "4 P at 2.23–2.24 Å", -0.02, "between the dislocations"]]}, "structures_in_r²SCAN": {"about": "Of the main states. Atoms are given in Å from the guest, with z along the line, and at the core y normal to {111}. The crystal's nearest neighbours are 2.37 Å apart. A Löwdin charge depends on its basis, and suits only a comparison of the two places.", "clean_core": {"period_ang": 7.75, "in_7.75_ang_of_line": {"rings_of_3_4_5_or_7_atoms": {"5": 3}, "atoms_without_their_four_usual_neighbours": {"P bonded to 3 Al and 1 P": 2}}, "shortest_and_longest_bonds_ang": {"Al–P": [2.32, 2.46], "P–P": [2.28, 2.28]}, "least_and_greatest_bond_angle_deg": [90, 125]}, "at_the_core": {"ang_from_the_core's_middle": 1.9, "side": "level with its middle", "clean_site's_Voronoi_volume_percent_over_the_crystal's": -0.5, "clean_site's_neighbours": {"P": 4}, "electron's_potential_energy_at_the_clean_site_over_the_far_atoms'_eV": -0.22, "nearest_atoms": "4 P at 2.18–2.28 Å", "ang_off_its_site": 0.05, "host_atoms_that_moved_over_0.3_bonds": 0, "Lowdin_charge_e": 1.38, "moment_added_to_the_cell_muB": 0.0, "charge_correction_eV": 0.08, "atoms": ["Be 0.00 0.00 0.00", "P -1.95 -0.90 -0.31", "P 1.13 -0.76 -1.71", "P -0.30 2.21 -0.34", "P 0.87 -0.74 1.97", "P -2.11 -0.95 -2.59", "Al -0.07 0.00 -3.58", "Al 1.89 3.13 -0.23", "Al 3.13 0.01 1.96", "Al -1.47 3.06 1.49", "Al 1.22 -3.12 -1.67", "Al 3.30 0.02 -1.90", "Al -2.08 -3.20 0.35", "Al 1.15 -3.08 2.19", "Al -0.07 -0.02 4.04", "Al -4.01 0.01 0.66", "Al -1.49 3.08 -2.28", "P -0.34 2.31 3.55", "P 3.07 2.38 1.74"]}, "in_the_perfect_crystal": {"nearest_atoms": "4 P at 2.23 Å", "ang_off_its_site": 0.0, "host_atoms_that_moved_over_0.3_bonds": 0, "Lowdin_charge_e": 1.39, "moment_added_to_the_cell_muB": 0.0, "charge_correction_eV": 0.08, "atoms": ["Be 0.00 0.00 0.00", "P 0.00 2.23 0.00", "P -2.10 -0.74 0.00", "P 1.05 -0.74 -1.82", "P 1.05 -0.74 1.82", "Al -1.09 3.12 -1.89", "Al -3.31 -0.01 -1.89", "Al -1.09 3.12 1.89", "Al -2.22 -3.10 0.00", "Al 2.18 3.12 0.00", "Al -3.31 -0.01 1.89", "Al 1.11 -3.10 -1.92", "Al 3.29 -0.01 -1.92", "Al 1.11 -3.10 1.92", "Al 3.29 -0.01 1.92", "Al 0.02 -0.01 -3.81", "Al 0.02 -0.01 3.82"]}}, "notes_on_the_results": {"doubts": ["In r²SCAN the clean cell would itself take up charge at that Fermi level, so the neutral line isn't the true reference there."]}, "run_times": ["r²SCAN relaxation of the host alone in the dipole's cell, with a search for lower electronic states, in our DFT code (576 atoms): 26 s on one H100.", "a search of a defect's sites and shapes, with the learned potential PET-MAD, 2 runs (576 atoms): 216 to 275 s each on 16 vCPUs (AMD EPYC).", "r²SCAN relaxation of the defect in the dipole's cell, with a search for lower electronic states, in our DFT code, 22 runs (576 atoms): 24 to 124 s each on one H100.", "relaxations with a learned potential, and not DFT, 8 runs (576 atoms): 2 to 9 s each on one shared H100.", "r²SCAN relaxation of the host after the guest has left, in the dipole's cell, with a search for lower electronic states, in our DFT code, 2 runs (576 atoms): 37 to 51 s each on one H100.", "HSE06 single point of the defect in the dipole's cell, with a search for lower electronic states, in our DFT code, 3 runs (576 atoms): 46 to 54 s each on one H100.", "HSE06 single point of the host alone in the dipole's cell, with a search for lower electronic states, in our DFT code (576 atoms): 45 s on one H100.", "r²SCAN relaxation of carriers that the clean core traps, in the dipole's cell, with a search for lower electronic states, in our DFT code, 2 runs (576 atoms): 28 to 35 s each on one H100.", "HSE06 single point of carriers that the clean core traps, in the dipole's cell, with a search for lower electronic states, in our DFT code (576 atoms): 48 s on one H100.", "dielectric-dependent r²SCAN hybrid single point of the defect in the dipole's cell, with a search for lower electronic states, in our DFT code (576 atoms): 66 s on one H100.", "dielectric-dependent r²SCAN hybrid single point of the host alone in the dipole's cell, with a search for lower electronic states, in our DFT code (576 atoms): 65 s on one H100.", "r²SCAN relaxation of the host alone in the perfect supercell, with a search for lower electronic states, in our DFT code (576 atoms): 24 s on one H100.", "r²SCAN relaxation of the defect in the perfect supercell, with a search for lower electronic states, in our DFT code, 5 runs (576 atoms): 26 to 46 s each on one H100.", "HSE06 single point of the defect in the perfect supercell, with a search for lower electronic states, in our DFT code (576 atoms): 48 s on one H100.", "HSE06 single point of the host alone in the perfect supercell, with a search for lower electronic states, in our DFT code (576 atoms): 44 s on one H100.", "dielectric-dependent r²SCAN hybrid single point of the defect in the perfect supercell, with a search for lower electronic states, in our DFT code (576 atoms): 67 s on one H100.", "dielectric-dependent r²SCAN hybrid single point of the host alone in the perfect supercell, with a search for lower electronic states, in our DFT code (576 atoms): 68 s on one H100."]}